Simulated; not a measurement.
{"formula": "BaCaMgF6", "space_group": "P-31c", "property": "elastic stiffness", "method": {"name": "r²SCAN, from the stresses under strains of about 1% with the atoms relaxed, at 0 K", "program": "dft", "known_error": "In our tests of r²SCAN on semiconductors and insulators without moments, the bulk modulus was typically 6% from the measured one (167 crystals), and the shear modulus 4%, mostly too high (57)."}, "notes": ["The constants are the independent ones, in Voigt's notation, with x along a and y in the plane of a and b.", "The first three moduli are a polycrystal's, as Hill's means of Reuss's and Voigt's bounds, and they give the sound speeds and the Debye temperature. The hydrostatic bulk modulus is a single crystal's, in the limit of zero pressure. The minimum conductivity is Cahill's estimate of what vibrations alone would carry in the same solid fully disordered, at high temperature, and isn't the crystal's.", "An elastically stable crystal can still have unstable vibrations.", "The remaining notes are on the crystal's structure and ground state.", "The gap of a halide in r²SCAN is typically 25 to 35% too narrow, by our tests."], "values": {"bulk_modulus_GPa": 58.4, "shear_modulus_GPa": 22.3, "young_modulus_GPa": 59.4, "poisson_ratio": 0.33, "elastically_stable": true, "elastic_constants_GPa": {"C11": 96.6, "C12": 52.8, "C13": 45.5, "C33": 63.0, "C44": 32.6, "C15": 11.0}, "density_g_per_cm3": 3.5, "hydrostatic_bulk_modulus_GPa": 56.4, "bulk_modulus_bounds_GPa": [56.4, 60.4], "shear_modulus_bounds_GPa": [19.7, 24.9], "universal_anisotropy_index": 1.4, "bulk_over_shear_modulus": 2.62, "young_moduli_along_x_y_z_GPa": [50.7, 50.7, 35.3], "linear_compressibilities_along_x_y_z_per_TPa": [3.32, 3.32, 11.1], "longitudinal_sound_speed_km_per_s": 5.02, "transverse_sound_speed_km_per_s": 2.53, "mean_sound_speed_km_per_s": 2.83, "debye_temperature_K": 330, "minimum_lattice_thermal_conductivity_W_per_m_K": 0.86}, "structure": {"cell": {"a": 5.649, "c": 10.852}, "sites": [["Ba", "2b", 0, 0, 0], ["Ca", "2c", "1/3", "2/3", 0.25], ["Mg", "2d", "2/3", "1/3", 0.25], ["F", "12i", 0.0322, 0.3843, 0.6464]], "relaxed_in": "r²SCAN", "starting_structure": "a calculated one from the Alexandria database"}, "ground_state": {"method": "r²SCAN", "program": "dft", "energy_above_hull_meV_per_atom": 76, "magnetic_order": "none"}, "run_times": {"this_property": ["r²SCAN relaxation in a fixed cell for the elastic constants, 5 runs (18 atoms, 75 k-points): from 8 s (3 steps) to 16 s (4 steps) on 16 vCPUs (AMD EPYC), summing to 55 s."]}}